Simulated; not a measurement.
{"capacitor": "A film of polar (Pca2₁) Hf₀.₅Zr₀.₅O₂ (111), 10 cation planes thick, at the polar bulk's lattice, between Ru(0001) electrodes", "model": "It's a periodic stack at 0 K, which starts as one domain with abrupt, coherent interfaces, though the search may move their outermost anions. One slab of the electrode joins the film's top to the next image's bottom, which shorts the capacitor. The cell's area is 45.3 Å², each plane has 4 of the film's cations, and the electrodes are strained onto it. The alloy is one ordered arrangement, with the same composition in every layer, so its gap can differ from a random alloy's. Unless a change is named, the film starts stoichiometric, with each face ending in a whole plane of O, one for each outermost cation. Its polar axis is at about 55° to its normal. Polarisation is counted from the cubic fluorite's, with every O kept between its two planes of cations.", "method": "Plane-wave PAW DFT in VASP 6.6.1 at 520 eV, with 4 irreducible k-points, Gaussian smearing of 0.15 eV and no spin. For each face the learned potential PET-MAD proposed structures, from a basin-hopping search of the registry and the outermost atoms' places, at one orientation of the electrode. Where it found several low ones, they were ranked by three DFT steps each, in a film of 4 cation planes whose middle was held as in the bulk. The whole stack's atoms and its third cell vector were then relaxed in r²SCAN+rVV10, with PET-MAD proposing the steps. Every other method is a single point on that structure. A barrier is the distance from the Fermi level to the film's band edge, extrapolated to its outermost cations along the straight line of the electrostatic potential at its middle's atoms, whose slope is the field. In a polar (001) fluorite that line is fitted with a tail from each face, which falls to 31% a plane, so its field is the one that the middle would have without the faces' distortions. r²SCAN+rVV10's edges are those of a crystal that repeats the film's middle, on a Γ-centred mesh and without spin–orbit coupling. Each other method's edges are those, moved by its difference from r²SCAN+rVV10 in the bulk. r²SCAN+rVV10, PBEsol, LDA and RPBE, whose gaps are too small, are each self-consistent in the whole stack, as is TASK, whose gap is wider. The values with HSE06's edges keep r²SCAN+rVV10's potential and Fermi level in the stack. The polarisation is the Berry phase of the crystal that repeats the middle, and the displacement field adds the electrons' response to the film's field, by PBEsol's optical permittivity. A layer's offset is null where it lacks a fifth or more of the bulk's anions. A contact is a pair within 1.2 times the sum of its covalent radii, and isn't a bond where anions lie between two metals.", "known_errors": "These ideal interfaces miss our marks against measured ones, which are rough, oxidised and full of defects. Our 52 barriers with HSE06's edges are a mean of 0.6 eV (28%) off, counting three that we couldn't calculate as wholly wrong, and their changes between electrodes 0.47 eV (94%), with 71% of signs right. In GaN the Fermi level always came out too near the valence band, by up to 1.2 eV. In our own tests, HSE06 in the whole stack differed from its edges alone by a mean of 0.15 eV, and by up to 0.7 (25%). An electrode twice as thick moved two stacks' barriers by up to 0.07 eV (3%), and Quantum ESPRESSO matched VASP's PBEsol barriers to a mean of 0.01 eV (under 1%). The barriers' changes on switching also miss our mark. Eight are a mean of 0.7 eV (130%) from measured ones, which is worse than guessing no change. SrRuO₃'s screening length on BaTiO₃ is 2.1 and 3.4 times two measured ones. An electrode twice as thick moved two stacks' changes by 0.05 eV (14 and 10%). Faces of nearly the same energy can have very different barriers, and the search can miss a lower one. Between HfO₂, Hf₀.₅Zr₀.₅O₂ and ZrO₂ on one electrode, beyond the usual shift between those films, 30% of the barriers differed by over 0.25 eV (14% of their mean), and the worst by 2.5 eV, which can reverse the change on switching. So such a difference may come from the face that was found, and not from the film or electrode.", "numerical_checks": "The relaxation took 5 DFT points, and left a largest force of 0.018 eV/Å. A single point with spin ended with no moment over 0.05 µB. A finer k-mesh moves PBEsol's barriers by up to 0.014 eV (0.3% of its gap), and the voltage across the film from 0.204 to 0.203 V (by 0%).", "the_film's_bulk": {"lattice": "stress-free", "atoms_in_its_cell": 12, "that_cell's_r²SCAN+rVV10_edges_A": [5.245, 5.035, 5.057], "angles_deg": [90.0, 90.0, 90.0], "gaps_eV": {"r²SCAN+rVV10": 4.59, "PBEsol": 4.03, "LDA": 3.97, "RPBE": 4.14, "TASK": 5.33, "HSE06": 5.75}, "the_polar_phase's_r²SCAN+rVV10_polarisation_across_the_film_uC_per_cm2": 31.9, "its_PBEsol_optical_permittivity": 5.31}, "the_electrodes": {"crystal": "hcp Ru", "face": "Ru(0001)", "r²SCAN+rVV10_bulk_a_b_c_A": [2.699, 2.699, 4.255], "principal_strains_to_fit_the_film_percent": [2.6, -0.1], "atomic_planes": 6, "atoms_in_its_first_plane": {"Ru": 7}}, "on_switching": {"about": "The downward state is the upward one inverted. Each polarity has its own lowest interfaces, so these include any change in their bonding or registry, which a real electrode may not follow. The effective screening length is ε₀ times the barrier's change over the displacement field's, and is negative where that bonding outweighs the imperfect screening.", "either_electrode": {"electron_barrier_with_the_polarisation_pointing_away_less_towards_it_eV": {"r²SCAN+rVV10": -0.24, "PBEsol": -0.2, "LDA": -0.21, "RPBE": -0.21, "TASK": -0.25, "the_methods_agree_in_sign": "yes", "PBEsol_on_a_finer_k-mesh": -0.2}, "r²SCAN+rVV10_effective_screening_length_A": -0.031}}, "polarised_upwards": {"outcome": "It stays polar, with 105% of the bulk's polarisation across its middle.", "between_the_outermost_cation_planes_A": 26.55, "barriers_at_the_bottom_and_top_eV": {"HSE06's edges on r²SCAN+rVV10's line-up": {"for_electrons": [2.25, 2.48], "for_holes": [3.5, 3.26]}, "r²SCAN+rVV10": {"for_electrons": [1.82, 2.06], "for_holes": [2.76, 2.53]}, "PBEsol": {"for_electrons": [1.54, 1.75], "for_holes": [2.48, 2.27]}, "LDA": {"for_electrons": [1.52, 1.72], "for_holes": [2.45, 2.25]}, "RPBE": {"for_electrons": [1.63, 1.84], "for_holes": [2.5, 2.3]}, "TASK": {"for_electrons": [2.19, 2.44], "for_holes": [3.13, 2.88]}, "PBEsol_on_a_finer_k-mesh": {"for_electrons": [1.56, 1.76], "for_holes": [2.46, 2.26]}}, "upward_field_in_the_film_MV_per_cm": {"r²SCAN+rVV10": 0.9, "PBEsol": 0.8, "LDA": 0.8, "RPBE": 0.8, "TASK": 1.0}, "r²SCAN+rVV10_in_the_middle": {"upward_polarisation_of_its_structure_at_no_field_uC_per_cm2": 33.7, "upward_displacement_field_uC_per_cm2": 34.1, "strain_across_the_film_percent": 0.0}, "r²SCAN+rVV10_cation_planes_from_the_bottom": {"height_A": [0.0, 2.97, 5.92, 8.87, 11.82, 14.77, 17.72, 20.67, 23.62, 26.55], "cations'_offset_above_their_layer's_anions_A": [0.16, 0.18, 0.18, 0.18, 0.18, 0.18, 0.18, 0.18, 0.17, 0.22], "that_offset_in_the_bulk_A": [0.17, 0.17, 0.17, 0.17, 0.17, 0.17, 0.17, 0.17, 0.17, 0.17], "states_at_the_Fermi_level_per_eV_and_cation": [0.091, 0.0054, 0.00025, 1.7e-05, 9.3e-07, 8.4e-07, 1.4e-05, 0.00034, 0.0062, 0.12], "nearest_phase_of_each_layer": ["polar upwards", "polar upwards", "polar upwards", "polar upwards", "polar upwards", "polar upwards", "polar upwards", "polar upwards", "polar upwards", "polar upwards, but distorted"], "cations'_mean_Bader_charge_e": [2.57, 2.67, 2.67, 2.67, 2.67, 2.67, 2.67, 2.67, 2.67, 2.52]}, "r²SCAN+rVV10_interfaces": {"bottom": {"outermost_cations_to_the_electrode's_first_plane_A": 2.89, "that_plane's_buckling_A": 0.15, "outermost_non-metals'_heights_beyond_those_cations_A": {"O": [0.72, 0.78, 0.83, 0.98]}, "contacts_from_the_film_to_the_electrode": [{"pair": "O–Ru", "per_nm2": 11.0, "shortest_and_mean_A": [1.98, 2.19]}, {"pair": "Zr–Ru", "per_nm2": 17.7, "shortest_and_mean_A": [2.96, 3.44]}, {"pair": "Hf–Ru", "per_nm2": 15.5, "shortest_and_mean_A": [3.0, 3.43]}], "Bader_charge_of_the_electrode's_nearer_half_e_per_nm2": 1.32, "outermost_non-metals'_mean_Bader_charges_e": {"O": -1.24}, "search": "Of 192 structures relaxed on PET-MAD, no other was distinct and low enough to try in DFT."}, "top": {"outermost_cations_to_the_electrode's_first_plane_A": 2.8, "that_plane's_buckling_A": 0.16, "outermost_non-metals'_heights_beyond_those_cations_A": {"O": [-0.31, 0.65, 0.74, 0.79]}, "contacts_from_the_film_to_the_electrode": [{"pair": "O–Ru", "per_nm2": 6.6, "shortest_and_mean_A": [2.04, 2.08]}, {"pair": "Zr–Ru", "per_nm2": 17.7, "shortest_and_mean_A": [2.95, 3.4]}, {"pair": "Hf–Ru", "per_nm2": 13.3, "shortest_and_mean_A": [2.99, 3.29]}], "Bader_charge_of_the_electrode's_nearer_half_e_per_nm2": -0.73, "outermost_non-metals'_mean_Bader_charges_e": {"O": -1.27}, "search": "PET-MAD relaxed 192 structures, and DFT tried 4. In J/m² over the chosen one they had 0.00, 0.05, 0.06, 0.30 in r²SCAN+rVV10, roughly, and 0.00, 0.02, 0.09, 0.31 on PET-MAD."}}, "r²SCAN+rVV10_structure": {"formula": "O80Hf20Zr20Ru42", "cell_A": [[-3.486, 6.227, 0.0], [-7.27, 0.0, 0.0], [1.942, -2.572, 42.659]], "only_these_atoms_are_printed": "those from 0.7 Å inside the outermost cations' planes to 3.7 Å outside", "atoms_x_y_z_A": "Ru -5.77 2.94 -2.95; Ru -7.81 4.70 -2.94; Ru -3.75 1.14 -2.92; Ru -6.28 0.37 -2.90; Ru -1.14 1.99 -2.88; Ru -3.23 3.82 -2.83; Ru -5.29 5.58 -2.80; O -7.78 4.44 -0.98; O -1.04 1.62 -0.83; O -5.61 1.06 -0.78; O -3.25 4.18 -0.72; O -5.43 5.33 -0.43; Hf -3.50 6.18 -0.10; Zr -5.16 3.17 -0.07; Zr -7.31 6.20 -0.03; Hf -8.91 3.22 0.20; O -3.48 2.00 0.53; O -4.69 1.53 25.99; O -4.51 5.79 26.24; Hf -6.39 0.30 26.41; Zr -2.90 0.30 26.55; Zr -4.22 3.56 26.61; Hf -8.04 3.63 26.63; O -2.41 2.39 27.20; O -6.12 3.96 27.29; O -8.20 5.65 27.34; Ru -1.82 2.68 29.26; Ru -6.29 3.65 29.32; Ru -6.99 0.96 29.33; Ru -8.41 5.49 29.36; Ru -3.76 4.59 29.36; Ru -4.34 1.87 29.39; Ru -2.26 0.10 29.42"}}, "run_times": ["r²SCAN+rVV10 relaxation of the film's bulk crystal in VASP (12 atoms): 830 s on 32 vCPUs (AMD EPYC).", "r²SCAN+rVV10, PBEsol, LDA, RPBE, TASK band edges of the film's bulk crystal in VASP (12 atoms): 117 s on 32 vCPUs (AMD EPYC).", "HSE06 band edges of the film's bulk crystal in VASP (12 atoms): 3,415 s on 32 vCPUs (AMD EPYC).", "r²SCAN+rVV10 Berry phases and PBEsol optical permittivity of the film's bulk crystal in VASP (12 atoms): 938 s on 32 vCPUs (AMD EPYC).", "r²SCAN+rVV10 relaxation of an electrode's bulk crystal in VASP (2 atoms): 217 s on 16 vCPUs (AMD EPYC).", "search for an interface's structure with the learned potential PET-MAD, 2 runs (78 atoms): 348 to 415 s each on 32 vCPUs (AMD EPYC).", "first relaxation of a capacitor with the learned potential PET-MAD, 5 runs (90 to 162 atoms): 17 to 30 s each on 8 vCPUs (AMD EPYC, Intel Xeon).", "r²SCAN+rVV10 relaxation of a capacitor in VASP, with steps from PET-MAD, 5 runs (90 to 162 atoms): 1,007 to 5,351 s each on 32 vCPUs (AMD EPYC, Intel Xeon).", "r²SCAN+rVV10 single point of a capacitor in VASP, with Bader charges by critic2 (162 atoms): 1,834 s on 32 vCPUs (Intel Xeon).", "PBEsol, LDA, RPBE single points of a capacitor in VASP (162 atoms): 1,645 s on 32 vCPUs (Intel Xeon).", "PBEsol single point of a capacitor in VASP (162 atoms): 2,083 s on 32 vCPUs (Intel Xeon).", "r²SCAN+rVV10 single point of a capacitor with spin in VASP (162 atoms): 5,913 s on 32 vCPUs (AMD EPYC).", "TASK single point of a capacitor in VASP (162 atoms): 2,064 s on 32 vCPUs (AMD EPYC).", "r²SCAN+rVV10 band edges and Berry phase of a crystal that repeats the film's middle in VASP (12 atoms): 80 s on 32 vCPUs (AMD EPYC)."]}